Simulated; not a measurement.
{"formula": "WSe2", "space_group": "P6_3/mmc", "property": "the optical frequencies, with the atoms that move in each", "method": {"name": "lattice dynamics at Γ, starting from the crystal as relaxed in LDA", "program": "our DFT code", "run_in": "LDA", "as_run": ["Our DFT code calculated the vibrations at Γ by perturbation theory in LDA, for the relaxed crystal."], "in_general": "The harmonic frequencies at the zone centre of the primitive cell are calculated in the ground state's own method and magnetic order, for a metal or an insulator. They leave out the longitudinal shift, anharmonicity and the rest of the zone, so they can't show that a crystal is stable. Against 15 or more crystals' measurements, r²SCAN's and HSE06's highest frequency was typically 2 or 3% off, more if soft. Our DFT code gives the force constants, or VASP the forces on displaced atoms, from which our own scripts take them. The scripts impose the crystal's symmetry and the acoustic sum rule, and find the modes."}, "notes": ["Our DFT code calculated the vibrations at Γ by perturbation theory in LDA, for the relaxed crystal."], "values": {"lowest_optical_vibration_at_Γ_in_cm⁻¹": 25, "highest_vibration_at_Γ_without_the_longitudinal_shift_in_cm⁻¹": 310}, "structure": {"cell": {"a": 3.25, "c": 12.818}, "sites": [["W", "2c", "1/3", "2/3", 0.25], ["Se", "4f", "1/3", "2/3", 0.62]], "relaxed_in": "LDA", "starting_structure": "a measured one from the Crystallography Open Database"}, "notes_on_the_results": {"notes": ["Optical vibrations at Γ in cm⁻¹, each with the element that has the largest share of its kinetic energy: 25 (×2, 54% W), 38 (54% W), 175 (×2, 100% Se), 177 (×2, 100% Se), 248 (×2, 54% Se), 249 (×2, 54% Se), 250 (100% Se), 252 (100% Se), 308 (54% Se), 310 (54% Se). In a polar crystal these are the transverse frequencies.", "Each element's frequency in cm⁻¹, if one of its atoms moved in every primitive cell, all in step, with the other atoms held, as a root mean square over sites and directions: W 184 and Se 201. That leaves out the forces between an atom and its own copies, the nearest 3.2 Å away, so an atom that moved alone could be far faster. The root mean square of all the frequencies at Γ, with the three acoustic ones as zero, is 196 cm⁻¹."]}, "run_times": {"this_calculation": ["Our DFT code, LDA DFPT Γ-point phonons with their ground state (6 atoms, 243 k-points): 22 s on 4 vCPUs (AMD EPYC)."]}}